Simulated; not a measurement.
{"formula": "HfTaN3", "space_group": "Pnma", "property": "elastic stiffness", "method": {"name": "r²SCAN, from the stresses under strains of about 1% with the atoms relaxed, at 0 K", "program": "dft", "known_error": "In our tests of r²SCAN on semiconductors and insulators without moments, the bulk modulus was typically 6% from the measured one (167 crystals), and the shear modulus 4%, mostly too high (57). The strained cells have tetrahedra with Blöchl's correction."}, "notes": ["The constants are the independent ones, in Voigt's notation, with x along a and y in the plane of a and b.", "The first three moduli are a polycrystal's, as Hill's means of Reuss's and Voigt's bounds, and they give the sound speeds and the Debye temperature. The hydrostatic bulk modulus is a single crystal's, in the limit of zero pressure. The minimum conductivity is Cahill's estimate of what vibrations alone would carry in the same solid fully disordered, at high temperature, and isn't the crystal's.", "An elastically stable crystal can still have unstable vibrations.", "The values leave out spin–orbit coupling."], "caution": "The crystal's structure or ground state is in some doubt; see the notes after the results.", "structure": {"cell": {"a": 5.712, "b": 3.074, "c": 12.029}, "sites": [["Hf", "4c", 0.1575, 0.25, 0.2033], ["Ta", "4c", 0.2548, 0.25, 0.9507], ["N", "4c", 0.0304, 0.25, 0.3986], ["N", "4c", 0.1432, 0.25, 0.7844], ["N", "4c", 0.3713, 0.25, 0.5629]], "relaxed_in": "r²SCAN", "starting_structure": "a calculated one from the Alexandria database"}, "values": {"bulk_modulus_GPa": 277, "shear_modulus_GPa": 129, "young_modulus_GPa": 335, "poisson_ratio": 0.3, "elastically_stable": true, "elastic_constants_GPa": {"C11": 422, "C12": 167, "C13": 212, "C22": 649, "C23": 163, "C33": 374, "C44": 112, "C55": 121, "C66": 136}, "density_g_per_cm3": 12.6, "hydrostatic_bulk_modulus_GPa": 273, "bulk_modulus_bounds_GPa": [273, 281], "shear_modulus_bounds_GPa": [124, 134], "universal_anisotropy_index": 0.43, "bulk_over_shear_modulus": 2.14, "young_moduli_along_x_y_z_GPa": [292, 559, 256], "linear_compressibilities_along_x_y_z_per_TPa": [1.23, 0.82, 1.62], "longitudinal_sound_speed_km_per_s": 5.96, "transverse_sound_speed_km_per_s": 3.2, "mean_sound_speed_km_per_s": 3.57, "debye_temperature_K": 485, "minimum_lattice_thermal_conductivity_W_per_m_K": 1.4}, "ground_state": {"method": "r²SCAN", "program": "dft", "energy_above_hull_meV_per_atom": 68, "magnetic_order": "none"}, "notes_on_the_results": {"notes": ["The remaining notes are on the crystal's structure and ground state.", "In r²SCAN, a gap as narrow as this crystal's is often half the real one, or less."]}, "run_times": {"this_property": ["r²SCAN relaxation in a fixed cell for the elastic constants, 5 runs (20 atoms, 1,584 k-points): from 38 s to 85 s (both of those: 6 steps) on 16 vCPUs, summing to 5.7 min.", "r²SCAN relaxation in a fixed cell for the elastic constants, 2 runs (20 atoms, 1,584 k-points): 5 s (3 steps) and 6 s (6 steps) on one H100 GPU.", "r²SCAN single point for the elastic constants (20 atoms, 1,584 k-points): 4 s on one H100 GPU.", "Together these used 92 vCPU-minutes and 15 s of an H100."]}}